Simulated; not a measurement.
{"formula": "C11H17CoNO7S2", "space_group": "C2/c", "property": "refractive index and optical absorption", "method": {"name": "r²SCAN+rVV10 by independent particles, moved to HSE06's gap, without excitons, local fields, phonons or spin–orbit coupling", "program": "dft", "known_error": "We have no test on magnets, and in our tests on 54 other crystals with direct gaps over 1.2 eV, it missed the refractive index measured below the gap by 3% on average."}, "notes": ["The onsets share the error of HSE06's gap. In our tests on 44 magnetic insulators of 3d metals, HSE06 missed the measured gap, mostly an edge of absorption, by 0.7 eV on average, and was usually too wide.", "Coordinates of k are in the reciprocal axes of the conventional cell.", "The remaining notes are on the crystal's structure and ground state.", "Without a U, the gap in r²SCAN+rVV10 of a compound with moments on an open d shell can be several times too narrow.", "r²SCAN+rVV10 can choose the wrong magnetic order, or give one to a crystal that really has none."], "caution": "Some of these results are doubtful; see the notes after them.", "values": {"refractive_index_at_long_wavelengths": 1.67, "electronic_permittivity": 2.79, "refractive_index_at_589_nm": 1.7, "refractive_index_at_589_nm_by_polarisation": {"at 42° from c": 1.55, "at 28° from a": 1.76, "along b": 1.78}, "birefringence_at_long_wavelengths": 0.201, "birefringence_at_589_nm": 0.234, "abbe_number": 28, "onset_of_direct_absorption_at_1_per_μm_eV": 3.48, "onset_above_band_gap_eV": 0.0, "onset_of_direct_absorption_at_10_per_μm_eV": 3.82, "direct_absorption_at_589_nm_per_μm": 0, "efficiency_of_an_ideal_solar_cell_0.5_μm_thick_by_direct_absorption_percent": 0.9}, "structure": {"cell": {"a": 9.657, "b": 11.327, "c": 14.412, "beta": 104}, "sites": [["N", "4e", 0, 0.1485, 0.25], ["H", "4e", 0, 0.8114, 0.25], ["H", "8f", 0.0208, 0.3478, 0.6026], ["H", "8f", 0.0503, 0.2542, 0.9958], ["H", "8f", 0.0789, 0.452, 0.7871], ["H", "8f", 0.1353, 0.2392, 0.568], ["H", "8f", 0.1813, 0.0769, 0.6868], ["H", "8f", 0.179, 0.1102, 0.4283], ["H", "8f", 0.2011, 0.0199, 1.0034], ["H", "8f", 0.2197, 0.4851, 0.0961], ["Co", "4e", 0, 0.3247, 0.25], ["C", "4e", 0, 0.9071, 0.25], ["C", "8f", 0.0457, 0.2993, 0.5434], ["C", "8f", 0.0974, 0.0912, 0.2157], ["C", "8f", 0.1007, 0.0314, 0.7141], ["C", "8f", 0.1974, 0.1747, 0.1825], ["C", "8f", 0.2509, 0.4626, 0.5409], ["O", "4e", 0, 0.4983, 0.25], ["O", "8f", 0.1463, 0.3308, 0.3893], ["O", "8f", 0.168, 0.2833, 0.188], ["O", "8f", 0.2013, 0.3656, 0.8478], ["S", "8f", 0.0932, 0.4036, 0.463]], "relaxed_in": "r²SCAN+rVV10", "starting_structure": "a measured one from the Crystallography Open Database"}, "ground_state": {"method": "r²SCAN+rVV10", "program": "dft", "energy_above_hull_meV_per_atom": 210, "magnetic_order": "ferromagnetic", "kind_of_order_is_decided_in_this_method": false}, "notes_on_the_results": {"notes": ["Every transition is moved up by 1.90 eV, which makes the least direct gap 3.48 eV, as in HSE06. That is also its band gap.", "The transition across r²SCAN+rVV10's least direct gap, at a point near k = (0.17, 0, 0.17), is weak: its Kane energy 2|p|²/m is 0.04 eV, as a mean over polarisations. Several states lie at each end, and the Kane energy is summed over those at one end. The first transition at that point whose mean Kane energy is 1 eV or more lies 2.84 eV higher.", "Some polarisation reaches 1 per μm at 3.48 eV, and at 4.30 eV all of them do, a spread of 0.82 eV. The first polarisation lies along b and the last at 23° from c, 90° apart. In between, the strongest absorption falls back to 0.00 per μm, at 4.15 eV.", "Up to 10 eV, the mean ε₂, smoothed by 0.1 eV, has 5 peaks, of which the lowest in energy and the most prominent are 1.1 at 3.9 eV, 3.8 at 6.5 eV, 2.3 at 7.5 eV and 1.7 at 8.8 eV.", "The shift exceeds the gap that it corrects, so the strength of the absorption near the edge is uncertain. Where that absorption is strong, the index is uncertain too, even at long wavelengths. In a magnet one shift for all transitions is crude, and those within an ion's own shell, which colour many such crystals, are missing.", "The remaining notes are on the crystal's structure and ground state.", "The magnetic order is undecided, since the lowest states are too close to rank with confidence. The spins lie 7.4 Å or more apart and hardly couple, so they would be paramagnetic at all but the lowest temperatures."]}, "run_times": {"this_property": ["HSE06 single point with band energies (78 atoms, 12 k-points, bands at 4 k-points, spin-polarised): 2.6 min on 32 vCPUs (Intel Xeon).", "r²SCAN+rVV10 single point with independent-particle optics (78 atoms, 48 k-points, 24-point k-mesh for the optics, 336 bands, k·p interpolation between the k-points, spin-polarised): 3.6 min on 16 vCPUs (Intel Xeon).", "r²SCAN+rVV10 single point with independent-particle optics (78 atoms, 48 k-points, 1 k-point for the optics, 111 empty bands, spin-polarised): 3.7 min on 16 vCPUs (Intel Xeon).", "Together these used 3.3 vCPU-hours."]}}